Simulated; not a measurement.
{"formula": "WO(PO4)", "space_group": "Pna2_1", "property": "surface energy and band edges", "of": {"face": "(1 1 0)", "termination": "O, with O at 0.24 Å and W at 0.77 Å beneath it as cut"}, "method": {"name": "r²SCAN+U (U = 3 eV on W) on a slab", "program": "dft"}, "notes": ["Those differ slightly, which adds to the error of any difference between the runs, and can by itself fail a check.", "The cut isn't flat, but goes round some atoms.", "The cut breaks 8.7 W–O (1.79 to 2.00 Å) bonds per nm², for the two new faces together.", "In the slab, the orbitals that have a U started from the crystal's own filling. The free atoms were slightly shaken. The outer ions' other fillings weren't searched, and one may lie lower.", "The slab is bare and stoichiometric. A learned potential (PET-OMat) chose its cut and starting positions, from which r²SCAN+U relaxed it, with its middle held.", "The values leave out spin–orbit coupling.", "The remaining notes are on the crystal's structure and ground state.", "A real form can lie above another if it is made at high pressure or temperature. DFT can also misrank two forms, as r²SCAN puts rutile above anatase, and hcp Co above bcc.", "The gap in r²SCAN+U may be too narrow, but a U on Mo or W can also open a gap in a crystal that is really a metal.", "The magnetic orders were compared without spin–orbit coupling, which is strong on W, and can change which is lowest.", "r²SCAN+U can choose the wrong magnetic order, or give one to a crystal that really has none.", "A U can give moments to a compound with one d electron that really has none, as it does the metal SrVO₃, and VO₂, whose ions really pair."], "caution": "Some of these results are doubtful; see the notes after them.", "values": {"surface_energy_J_per_m2": null, "ionisation_energy_eV": null, "electron_affinity_eV": null}, "structure": {"cell": {"a": 11.301, "b": 6.602, "c": 5.256}, "sites": [["W", "4a", 0.0614, 0.1677, 0], ["P", "4a", 0.1558, 0.47, 0.4925], ["O", "4a", 0.0073, 0.0212, 0.3052], ["O", "4a", 0.0868, 0.667, 0.5157], ["O", "4a", 0.119, 0.3219, 0.7007], ["O", "4a", 0.1328, 0.3709, 0.2321], ["O", "4a", 0.213, 0.0133, 1.0199]], "relaxed_in": "r²SCAN+U (U = 3 eV on W)", "starting_structure": "a measured one from the Crystallography Open Database", "slab": {"atoms": 56, "thickness_A": 11.4, "surface_cell": {"a": 5.26, "b": 13.09, "gamma": 90.0}}}, "ground_state": {"method": "r²SCAN+U", "program": "dft", "energy_above_hull_meV_per_atom": 6, "magnetic_order": "ferromagnetic"}, "notes_on_the_results": {"notes": ["The slab, or the cell that it's set against, may not have kept the crystal's state of spins and orbitals, since the slab has under a quarter of that cell's gap. So its figures are unreliable, and none is given as a value.", "The remaining notes are on the crystal's structure and ground state.", "The crystal lies 6 meV per atom above another structure of this formula, one from the Materials Project in space group P2_12_12_1."], "on_the_method": {"known_error": "None applies, since it gives no value."}}, "run_times": {"this_property": ["The learned potential PET-OMat, first guess at the structure, which DFT may not use (28 atoms): 13 s on 4 vCPUs (Intel Xeon).", "The learned potential PET-OMat, screening and relaxations of candidate slabs, 4 runs: from 2.7 min (at most 96 atoms, 1 face) to 10 min (at most 96 atoms, 9 faces) on 16 vCPUs, summing to 24 min.", "r²SCAN+U relaxation in a fixed cell, 9 runs (spin-polarised): from 69 s (28 atoms, 20 k-points, cell with vacuum, 8 steps) to 6.5 min (84 atoms, 10 k-points, cell with vacuum, 15 steps) on 16 vCPUs (AMD EPYC), summing to 27 min.", "r²SCAN+U single point, 11 runs (spin-polarised): from 26 s (28 atoms, 108 k-points) to 2.9 min (84 atoms, 18 k-points, cell with vacuum) on 16 vCPUs (AMD EPYC), summing to 13 min.", "r²SCAN+U single point with band energies, 3 runs (spin-polarised): from 25 s (28 atoms, 64 k-points, bands at 1 k-point) to 4.5 min (84 atoms, 18 k-points, bands at 22 k-points, cell with vacuum) on 16 vCPUs (AMD EPYC), summing to 8.3 min.", "r²SCAN+U single point with band energies (28 atoms, 16 k-points, bands at 1 k-point, spin-polarised): 33 s on 4 vCPUs (AMD EPYC).", "HSE06 single point with band energies (28 atoms, 16 k-points, bands at 2 k-points, spin-polarised): 90 s on 16 vCPUs (AMD EPYC).", "PBEsol+U single point, 2 runs (28 atoms, 8 k-points, spin-polarised): 12 to 14 s each on 4 vCPUs (AMD EPYC).", "PBEsol+U search for the lowest filling of the orbitals (28 atoms, 8 k-points, spin-polarised, light settings): 2.1 min on 4 vCPUs (AMD EPYC).", "HSE06 single point with band energies (28 atoms, 16 k-points, bands at 2 k-points, spin-polarised): 3.7 min on 16 vCPUs (AMD EPYC).", "HSE06 single point (28 atoms, 12 k-points, spin-polarised, cell with vacuum): 27 min on 16 vCPUs (AMD EPYC).", "HSE06 single point, unfinished (56 atoms, 8 k-points, spin-polarised, cell with vacuum): 6.3 h on 16 vCPUs (AMD EPYC).", "Together these used 128 vCPU-hours.", "These runs were for 4 cuts of its faces together."]}}